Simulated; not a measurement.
{"formula": "Pd12Ag3Ge", "space_group": "P4/mmm", "property": "Bader charges", "method": {"name": "r²SCAN, with Bader's analysis of the density", "program": "our DFT code", "known_error": "In our tests on over 100 crystals, our DFT code's and VASP's mean charges of an element differed by 0.01 e in the median, and by about 0.3 e at most, in perchlorates, where our DFT code's match a calculation with all the electrons."}, "notes": ["Sites are numbered by element in the order of the structure's list, and are given only where an element's atoms differ by 0.05 e or more.", "A Bader charge is not an oxidation state: in a salt it's usually smaller, and in an alloy it also counts how the atoms share the space.", "Our own script averages the atoms' charges, and gives any maximum of the density on a bond between two like atoms of a non-metal or metalloid to those atoms.", "Electrons between the atoms, as in an electride, count as an atom's unless the density has a maximum there."], "caution": "The crystal's structure or ground state is in some doubt; see the notes after the results.", "values": {"mean_charges_e": {"Pd": -0.08, "Ag": 0.16, "Ge": 0.53}, "charges_of_unlike_sites_e": {"Pd1": -0.05, "Pd2": -0.1, "Pd3": -0.08, "Pd4": -0.06, "Pd5": -0.11}, "mean_basin_volumes_Å3": {"Pd": 15.5, "Ag": 15.0, "Ge": 13.1}}, "structure": {"cell": {"a": 3.995, "c": 15.323}, "sites": [["Pd", "1a", 0, 0, 0], ["Pd", "1b", 0, 0, 0.5], ["Pd", "2g", 0, 0, 0.2538], ["Pd", "4i", 0, 0.5, 0.1269], ["Pd", "4i", 0, 0.5, 0.3828], ["Ag", "1c", 0.5, 0.5, 0], ["Ag", "2h", 0.5, 0.5, 0.254], ["Ge", "1d", 0.5, 0.5, 0.5]], "relaxed_in": "r²SCAN", "starting_structure": "a calculated one from the Alexandria database"}, "ground_state": {"method": "r²SCAN", "program": "our DFT code", "energy_above_hull_meV_per_atom": 42, "magnetic_order": "ferromagnetic", "kind_of_order_is_decided_in_this_method": false}, "notes_on_the_results": {"notes": ["The remaining notes are on the crystal's structure and ground state.", "The magnetic order is undecided, since the lowest states are too close to rank with confidence. DFT often gives a metal weak moments that the real one lacks, so this one's may not be real."]}, "run_times": {"this_property": ["Our DFT code, r²SCAN single point with Bader charges (16 atoms, 1,152 k-points, spin-polarised): 85 s on 16 vCPUs (AMD EPYC)."]}}